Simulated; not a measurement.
{"formula": "IrZn7", "space_group": "Fm-3m", "property": "optical response and colour of a metal", "method": {"name": "r²SCAN", "program": "dft", "known_error": "In our tests on 21 metals, its reflectance near 633 nm missed the measured one by 4 percentage points in the median, but by 19 to 28 in copper, TiN and AuAl₂, and in an earlier test by 38 in VN."}, "notes": ["The spectrum is that of independent particles, without local fields or spin–orbit coupling. The free electrons' damping isn't calculated, but taken as 0.1 eV. The transitions between bands are smeared by 0.1 eV, and their lifetimes, which would smooth peaks and dips, are left out.", "A reflectance is a flat surface's at normal incidence, and the colour is that of its mirror reflection in daylight. They and ε are means over polarisations. The film is free-standing and has that mean ε, and the sunlight is AM1.5G. The sphere is far smaller than the wavelength, and a value for a range is a mean over photon energy.", "The lowest plasmon is taken as the first energy at which ε₁ rises through zero with an ε₂ under 2, or under 5 if that zero is sharp. The strongest peak of energy loss can lie far higher. Over 8 eV ε₁ often grazes zero, so the plasmon can be many eV wide, and another zero could have counted. Its energy hasn't been tested against measurement."], "values": {"unscreened_plasma_energy_of_free_electrons_eV": 6.43, "lowest_plasmon_eV": 13.78, "interband_onset_eV": null, "reflectance_percent": {"450 nm": 56, "550 nm": 53, "633 nm": 62, "650 nm": 62}, "permittivity_at_633_nm": {"ε1": -7.2, "ε2": 21}, "interband_ε2": {"0.5 eV": 71, "0.75 eV": 30, "1 eV": 19, "1.25 eV": 22, "1.5 eV": 27, "2 eV": 20, "3 eV": 17, "5 eV": 7.7}, "plasmonic_quality_−ε1/ε2_at_633_nm": 0.34, "colour_CIELAB": {"L*": 80, "a*": 5, "b*": 0, "C*": 5}, "sunlight_absorbed_by_an_opaque_piece_percent": 34, "daylight_through_a_10_nm_film_percent": 23, "absorption_of_a_small_sphere_in_water_um2_per_um3": {"400 to 700 nm": 14, "700 to 1350 nm": 4.8}, "mean_interband_ε2_from_800_to_2500_nm": 29}, "structure": {"cell": {"a": 7.607}, "sites": [["Ir", "4a", 0, 0, 0], ["Zn", "4b", 0.5, 0.5, 0.5], ["Zn", "24d", 0, 0.25, 0.25]], "relaxed_in": "r²SCAN", "starting_structure": "a calculated one from the Alexandria database"}, "ground_state": {"method": "r²SCAN", "program": "dft", "energy_above_hull_meV_per_atom": 74, "magnetic_order": "none"}, "notes_on_the_results": {"notes": ["With the transitions between bands, the lowest plasmon lies at 13.78 eV, where the mean ε₁ rises through zero and ε₂, with the free electrons' part, is 1.1.", "Up to 8 eV, the mean ε₂ of the transitions between bands has a local peak of 28 at 1.6 eV. It is already over 1 at 0.3 eV, the lowest energy that is looked at, so no onset is given. A clear window, in which it stays under 1 just above the plasmon, is looked for only where the plasmon lies under 5 eV.", "The absorption of a small sphere of it in water has no strong, clear peak between 0.5 and 5 eV, but rises to 59 μm² per μm³ by 5 eV. The sphere's plasmon needs ε₁ near −3.5 and a small ε₂."]}, "run_times": {"this_property": ["r²SCAN single point with independent-particle optics (8 atoms, 8×8×8 k-mesh, 93 bands, k·p interpolation between the k-points): 29 s on 4 vCPUs (AMD EPYC)."]}}